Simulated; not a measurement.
{"reaction": "La(iPr-fmd)3 + NH3 → La(NH2)(iPr-fmd)2 + HiPr-fmd", "what": "Exchange of iPr-fmd in tris(N,N'-diisopropylformamidinato)lanthanum with NH3, in the gas", "ligands": {"iPr-fmd": "N,N'-diisopropylformamidinato", "NH2": "amido"}, "about": "Each species is calculated as one uncharged molecule in vacuum, in its lowest form found, whatever its form in a real solid, liquid or vapour. Molecules are chosen to fill series, and some have never been made.", "series": ["Exchange of iPr-fmd in M(iPr-fmd)3 with NH3, in the gas", "Exchange of X in LaX3 with NH3, in the gas", "Exchange of iPr-fmd in La(iPr-fmd)3 with a co-reactant, in the gas"], "method": {"program": "The DFT code, in Gaussian basis sets, with all electrons and scalar relativity (X2C).", "structures": "Shapes, conformers and spins were searched with the learned potential OrbMol-v2. The lowest few of each spin were then relaxed in PBE0-D3(BJ), which also gave the harmonic vibrations. That used x2c-TZVPPall on C and H, and the energies' basis on other atoms.", "energies": "Single points on those structures, each with a search for lower electronic states, in x2c-TZVPPall (quadruple zeta from K on) with added diffuse functions, and with no counterpoise correction. Open shells are unrestricted, and so is a singlet where that lowers it. Each species has the spin that is lowest in ωB97M-V, which is the main method. ωB97M(2) is a double hybrid.", "thermal_terms": "An ideal gas at 1 bar, of rigid rotors with PBE0-D3(BJ)'s unscaled harmonic vibrations. The entropy of modes under about 100 cm⁻¹ is damped by Grimme's formula. Only one conformer counts, so entropies and free energies of floppy molecules are rough. All the methods share these terms, and the spin–orbit shift.", "charges_and_bond_orders": "Intrinsic charges and spin populations come from the DFT code's own form of intrinsic atomic orbitals, and bond orders are Wiberg–Mayer indices in similar orbitals.", "spin_orbit_coupling": "Its shift is that of self-consistent two-component PBE0, in a triple-zeta basis with spin–orbit core potentials on heavy atoms. A light degenerate radical has its first-order lowering instead, and a free F, Cl or Br atom has its hydride's shift plus that lowering (an atom's from the DFT code's built-in PBE atom)."}, "check_against_measurements": "This reaction counts as unchecked, as the check had too few cases like it. On 30 measured exchange enthalpies (nearly all the mean, per ligand, of replacing all of a centre's halides, methyls or hydrides with HF or water), ωB97M-V is off by a mean of 5 kJ/mol (11%), and passes the marks that were set beforehand.", "check_of_the_search": "Of 139 random reactions that were searched again, with 2.5 times the effort and other random starts, 0 of 263 species and 2 of 32 saddles came out over 4 kJ/mol lower. The largest fall in a barrier was 41 kJ/mol (13%). The reaction enthalpies moved by a mean of 0.1 kJ/mol (0.04%). That leaves out 1 whose repeat hadn't ended.", "products_less_reactants": {"enthalpy_at_298_K_kJ_per_mol": {"ωB97M-V": 115.0, "PBE0-D3(BJ)": 110.2, "r²SCAN-D4": 106.1, "ωB97M(2)": 117.8}, "agreement": "The 4 values agree on its sign. They span 12 kJ/mol, or 10% of ωB97M-V's.", "its_parts_kJ_per_mol": {"ωB97M-V electronic energy": 116.1, "spin–orbit shift": -0.2, "PBE0-D3(BJ) zero-point energy": 2.4, "heating to 298 K": -3.3}, "PBE0-D3(BJ)_entropy_at_298_K_J_per_mol_K": 74, "ωB97M-V_Gibbs_energy_at_1_bar_kJ_per_mol": {"298 K": 93, "500 K": 75, "700 K": 56}, "D3(BJ)_dispersion's_part_of_PBE0's_value_kJ_per_mol": 30.7}, "barrier": {"path": "One step, in the reactant's spin, in which one molecule of the co-reactant binds to the centre, and passes a hydrogen to the leaving ligand's donor atom. No other mechanism was searched, and one may be faster. Any complex of the two reactants isn't calculated here. Where a Lewis acid meets a base such as NH3 or H2O, the barrier from their complex can be higher by 100 kJ/mol or more.", "search": "It's the lowest found in 48 tries with the learned potential OrbMol-v2, refined in PBE0-D3(BJ). It was followed downhill to both sides in PBE0-D3(BJ) too.", "check_against_measurements": "This kind of step is unchecked, as the check had no such case. A check on 9 measured activation energies (of β-hydride elimination from alkyls of B, Al and Ga, and of the decay of SiH4, Si2H6 and GeH4) missed its marks, as only 5 gave a saddle in PBE0. With ωB97M-V added for such saddles, 9 of the same cases give one, and ωB97M-V is off by a mean of 10 kJ/mol (6.3%), and most on Si2H6, whose saddle lies under its products. Its changes between like molecules are 83% off, and too few are clear for a verdict.", "notes": ["In enthalpy the saddle lies below the separate products, so parting those takes more than this barrier."], "from_the_separate_reactants_to_the_saddle_without_tunnelling": {"enthalpy_at_298_K_kJ_per_mol": {"ωB97M-V": 0.5, "PBE0-D3(BJ)": -5.1, "r²SCAN-D4": -11.3, "ωB97M(2)": 3.9}, "agreement": "The 4 values leave its sign open, as at least one is within 4 kJ/mol of zero. They span 15 kJ/mol.", "its_parts_kJ_per_mol": {"ωB97M-V electronic energy": 8.4, "spin–orbit shift": 0.0, "PBE0-D3(BJ) zero-point energy": -2.4, "heating to 298 K": -5.4}, "PBE0-D3(BJ)_entropy_at_298_K_J_per_mol_K": -159, "ωB97M-V_Gibbs_energy_at_1_bar_kJ_per_mol": {"298 K": 48, "500 K": 80, "700 K": 110}, "D3(BJ)_dispersion's_part_of_PBE0's_value_kJ_per_mol": -20.6}, "saddle_in_PBE0-D3(BJ)": {"imaginary_wavenumber_cm⁻¹": 730, "breaking": [{"bond": "N–H", "length_Å": 1.421, "order": 0.35}, {"bond": "La–N", "length_Å": 3.366, "order": 0.04}], "forming": [{"bond": "N–H", "length_Å": 1.195, "order": 0.52}, {"bond": "La–N", "length_Å": 2.48, "order": 0.55}], "moving_hydrogen's_intrinsic_charge_e": 0.28, "centre's_intrinsic_charge_e": 1.22, "atoms_Å": "La 0.000 0.000 0.000; C -4.214 0.161 3.693; C -3.927 -0.658 2.442; C -4.713 -0.133 1.248; N -2.514 -0.641 2.145; C -1.793 -1.739 2.135; N -0.552 -1.774 1.728; C 0.187 -3.009 1.914; C 0.869 -3.031 3.275; C 1.206 -3.147 0.795; H -5.282 0.164 3.921; H -3.676 -0.241 4.552; H -3.894 1.195 3.548; H -4.227 -1.698 2.627; H -5.787 -0.159 1.443; H -4.431 0.901 1.037; H -4.505 -0.725 0.355; H -2.281 -2.666 2.471; H -0.506 -3.864 1.863; H 1.555 -2.185 3.361; H 1.437 -3.953 3.417; H 0.134 -2.951 4.078; H 1.923 -2.318 0.825; H 0.722 -3.152 -0.184; H 1.777 -4.071 0.889; C -1.129 -3.249 -2.958; C -2.128 -2.450 -2.133; C -2.660 -3.288 -0.979; N -1.530 -1.229 -1.648; C -2.001 -0.089 -2.098; N -1.514 1.065 -1.696; C -2.068 2.276 -2.252; C -1.017 3.013 -3.072; C -2.621 3.175 -1.155; H -1.581 -4.163 -3.351; H -0.273 -3.534 -2.342; H -0.757 -2.658 -3.796; H -2.979 -2.198 -2.787; H -3.127 -4.207 -1.343; H -1.845 -3.563 -0.306; H -3.398 -2.730 -0.401; H -2.833 -0.097 -2.827; H -2.900 2.013 -2.924; H -0.165 3.276 -2.440; H -1.421 3.933 -3.500; H -0.650 2.383 -3.883; H -3.370 2.647 -0.563; H -1.816 3.492 -0.488; H -3.081 4.072 -1.576; C 2.758 2.781 1.805; C 3.194 1.330 1.642; C 3.149 0.596 2.973; N 2.360 0.652 0.680; C 2.849 0.374 -0.508; N 2.090 -0.185 -1.421; C 2.653 -0.506 -2.709; C 1.770 0.052 -3.815; C 2.825 -2.012 -2.860; H 3.369 3.299 2.548; H 2.838 3.316 0.858; H 1.714 2.824 2.125; H 4.236 1.327 1.284; H 3.501 -0.431 2.859; H 2.122 0.560 3.347; H 3.768 1.093 3.723; H 3.901 0.620 -0.742; H 3.649 -0.040 -2.794; H 1.686 1.136 -3.733; H 0.764 -0.369 -3.733; H 2.168 -0.194 -4.802; H 3.261 -2.266 -3.829; H 1.855 -2.507 -2.781; H 3.471 -2.407 -2.074; N -1.058 1.473 1.692; H -1.928 0.389 1.990; H -1.607 2.278 1.410; H -0.572 1.749 2.538"}}, "rates": {"method": "Transition-state theory for this one path, with no tunnelling or recrossing, for a free precursor molecule in 100 Pa of the co-reactant. It's capped where the step or its reverse would outrun the collisions of hard spheres 5 Å across. Where the two bind by over about 90 kJ/mol, most of the precursor can be held as their complex, and reacts more slowly than this. It's the forward rate alone, in the high-pressure limit, so a small molecule at a reactor's pressure can be far slower, and a surface far faster. The rates aren't checked against measurements, and an error of 10 kJ/mol changes one 8-fold at 300 °C. The methods share their entropies, whose error can be tenfold too, and isn't in the spread.", "200 °C": {"log10_of_the_rate_per_s": {"ωB97M-V": -1.9, "PBE0-D3(BJ)": -1.4, "r²SCAN-D4": -1.0, "ωB97M(2)": -2.3}, "spread_across_methods_in_powers_of_ten": 1.3, "in_ωB97M-V": {"set_by": "the products' parting", "ΔH_kJ_per_mol": 115, "log10_of_the_prefactor_of_exp(−ΔH/RT)_per_s": 10.8}}, "300 °C": {"log10_of_the_rate_per_s": {"ωB97M-V": 0.4, "PBE0-D3(BJ)": 0.8, "r²SCAN-D4": 1.2, "ωB97M(2)": 0.1}, "spread_across_methods_in_powers_of_ten": 1.1, "in_ωB97M-V": {"set_by": "the products' parting", "ΔH_kJ_per_mol": 115, "log10_of_the_prefactor_of_exp(−ΔH/RT)_per_s": 10.9}}, "400 °C": {"log10_of_the_rate_per_s": {"ωB97M-V": 1.9, "PBE0-D3(BJ)": 2.3, "r²SCAN-D4": 2.7, "ωB97M(2)": 1.6}, "spread_across_methods_in_powers_of_ten": 1.0, "in_ωB97M-V": {"set_by": "the saddle", "ΔH_kJ_per_mol": 3, "log10_of_the_prefactor_of_exp(−ΔH/RT)_per_s": 2.1}}}, "species": [{"species": "La(iPr-fmd)3", "name": "tris(N,N'-diisopropylformamidinato)lanthanum", "formula": "C21H45LaN6", "spin": "singlet", "starts_relaxed": {"by the learned potential": 48, "by DFT, until clearly higher": 2}, "in_PBE0-D3(BJ)": {"bonds_to_the_centre": [{"ligand": "iPr-fmd", "count": 3, "binds": "by 2 of its 2 possible donor atoms", "distances_Å": {"La–N": [2.512, 2.512]}, "sum_of_those_bonds'_orders": 0.9, "ligand's_intrinsic_charge_e": -0.41}], "angles_degrees": {"N–La–N": [54, 103, 109, 144]}, "centre's_charge_e": {"intrinsic": 1.24, "Bader": 2.21}, "dipole_moment_D": 0.01, "highest_filled_level_eV": -5.71, "orbital_gap_eV": 5.5, "zero_point_energy_kJ_per_mol": 1694.4, "entropy_at_298_K_J_per_mol_K": 937, "strongest_harmonic_infrared_bands_[cm⁻¹,km/mol]": [[1233, 406], [1377, 432], [1632, 1643], [2964, 465], [3118, 442]], "atoms_Å": "La 0.000 0.000 0.000; C -1.886 0.491 3.851; C -2.269 -0.695 2.980; C -3.630 -0.475 2.332; N -1.262 -0.914 1.970; C -0.784 -2.126 1.790; N 0.050 -2.379 0.806; C 0.653 -3.686 0.709; C 2.119 -3.624 1.117; C 0.507 -4.226 -0.705; H -2.631 0.667 4.629; H -0.919 0.326 4.328; H -1.815 1.396 3.242; H -2.336 -1.588 3.622; H -4.404 -0.298 3.082; H -3.590 0.392 1.668; H -3.918 -1.342 1.735; H -1.085 -2.940 2.474; H 0.135 -4.374 1.396; H 2.657 -2.928 0.467; H 2.596 -4.604 1.041; H 2.219 -3.268 2.144; H 1.015 -3.566 -1.413; H -0.544 -4.286 -0.992; H 0.949 -5.220 -0.796; C -0.957 -1.558 -3.907; C -2.058 -0.926 -3.069; C -2.965 -1.995 -2.472; N -1.483 -0.115 -2.024; C -1.923 1.111 -1.846; N -1.499 1.836 -0.834; C -1.903 3.217 -0.736; C -0.739 4.135 -1.090; C -2.419 3.513 0.664; H -1.372 -2.169 -4.711; H -0.333 -2.203 -3.282; H -0.317 -0.792 -4.349; H -2.668 -0.288 -3.728; H -3.402 -2.626 -3.248; H -2.391 -2.632 -1.793; H -3.774 -1.538 -1.899; H -2.656 1.537 -2.555; H -2.719 3.406 -1.452; H 0.098 3.953 -0.411; H -1.023 5.187 -1.011; H -0.393 3.944 -2.107; H -3.262 2.867 0.912; H -1.629 3.338 1.399; H -2.739 4.553 0.755; C 1.509 3.061 2.642; C 2.417 1.908 2.244; C 2.560 0.911 3.388; N 1.899 1.251 1.069; C 2.704 1.014 0.057; N 2.290 0.320 -0.981; C 3.155 0.183 -2.128; C 2.651 1.046 -3.278; C 3.242 -1.277 -2.545; H 1.889 3.578 3.525; H 1.419 3.784 1.829; H 0.508 2.687 2.876; H 3.415 2.317 2.019; H 3.239 0.103 3.112; H 1.588 0.469 3.619; H 2.942 1.393 4.290; H 3.738 1.403 0.078; H 4.167 0.526 -1.860; H 2.622 2.098 -2.987; H 1.636 0.745 -3.551; H 3.288 0.947 -4.160; H 3.900 -1.404 -3.407; H 2.251 -1.648 -2.821; H 3.619 -1.894 -1.727"}}, {"species": "NH3", "name": "ammonia", "formula": "H3N", "smiles": "N", "spin": "singlet"}, {"species": "La(NH2)(iPr-fmd)2", "name": "amidobis(N,N'-diisopropylformamidinato)lanthanum", "formula": "C14H32LaN5", "spin": "singlet", "starts_relaxed": {"by the learned potential": 48, "by DFT, until clearly higher": 3}, "in_PBE0-D3(BJ)": {"bonds_to_the_centre": [{"ligand": "NH2", "count": 1, "distances_Å": {"La–N": 2.27}, "bond_order": 1.03, "relaxed_force_constant_N_per_m": 187, "ligand's_intrinsic_charge_e": -0.41}, {"ligand": "iPr-fmd", "count": 2, "binds": "by 2 of its 2 possible donor atoms", "distances_Å": {"La–N": [2.498, 2.524]}, "sum_of_those_bonds'_orders": 0.92, "ligand's_intrinsic_charge_e": -0.41}], "angles_degrees": {"N–La–N": [54, 105, 111, 116, 128, 138]}, "centre's_charge_e": {"intrinsic": 1.23, "Bader": 2.16}, "dipole_moment_D": 1.0, "highest_filled_level_eV": -5.76, "orbital_gap_eV": 5.41, "zero_point_energy_kJ_per_mol": 1190.9, "entropy_at_298_K_J_per_mol_K": 768, "strongest_harmonic_infrared_bands_[cm⁻¹,km/mol]": [[1232, 222], [1379, 338], [1628, 1409], [2967, 314], [3116, 198]], "atoms_Å": "La 0.000 0.000 0.000; N -1.605 1.575 0.308; H -2.532 1.591 -0.105; H -1.542 2.407 0.885; C -0.272 -4.463 0.229; C -1.360 -3.536 -0.297; C -2.445 -3.323 0.747; N -0.800 -2.264 -0.688; C -0.607 -2.015 -1.966; N -0.041 -0.896 -2.359; C 0.074 -0.629 -3.773; C 1.518 -0.309 -4.131; C -0.851 0.510 -4.180; H -0.687 -5.427 0.533; H 0.220 -4.013 1.094; H 0.487 -4.640 -0.534; H -1.819 -4.013 -1.177; H -2.893 -4.272 1.050; H -2.024 -2.852 1.640; H -3.233 -2.674 0.362; H -0.937 -2.753 -2.720; H -0.226 -1.528 -4.334; H 1.849 0.585 -3.597; H 1.628 -0.123 -5.201; H 2.178 -1.132 -3.851; H -1.890 0.264 -3.956; H -0.595 1.420 -3.629; H -0.768 0.726 -5.248; C 0.292 0.012 4.283; C 1.341 -0.767 3.500; C 1.108 -2.265 3.624; N 1.331 -0.374 2.111; C 2.356 0.294 1.631; N 2.355 0.735 0.391; C 3.528 1.407 -0.116; C 3.119 2.666 -0.865; C 4.335 0.477 -1.013; H 0.285 -0.280 5.336; H 0.480 1.085 4.223; H -0.704 -0.177 3.872; H 2.328 -0.537 3.932; H 1.868 -2.822 3.074; H 0.131 -2.530 3.212; H 1.131 -2.583 4.669; H 3.226 0.499 2.281; H 4.167 1.703 0.731; H 2.557 3.340 -0.216; H 2.484 2.409 -1.717; H 3.992 3.199 -1.247; H 5.222 0.978 -1.407; H 3.725 0.146 -1.857; H 4.654 -0.409 -0.462"}}, {"species": "HiPr-fmd", "name": "N,N'-diisopropylformamidine", "formula": "C7H16N2", "smiles": "CC(C)N=CNC(C)C", "spin": "singlet"}], "run_times": ["search over shapes, conformers and spins, with the learned potential OrbMol-v2, 4 runs (4 to 73 atoms): 11 to 612 s each on 4 vCPUs (AMD EPYC, Intel Xeon).", "PBE0-D3(BJ) relaxations and vibrations, in the DFT code (73 atoms): 108 s on one H200.", "single points in four functionals, with PBE0's charges and bond orders, in the DFT code, 2 runs (73 to 77 atoms): 62 to 69 s each on one H200.", "PBE0-D3(BJ) relaxations and vibrations, in the DFT code (4 atoms): 7 s on 4 vCPUs (AMD EPYC).", "single points in four functionals, with PBE0's charges and bond orders, in the DFT code (4 atoms): 15 s on 4 vCPUs (AMD EPYC).", "PBE0-D3(BJ) relaxations and vibrations, in the DFT code (52 atoms): 1,519 s on 32 vCPUs (AMD EPYC).", "single points in four functionals, with PBE0's charges and bond orders, in the DFT code (52 atoms): 422 s on 32 vCPUs (AMD EPYC).", "PBE0-D3(BJ) relaxations and vibrations, in the DFT code (25 atoms): 99 s on 8 vCPUs (AMD EPYC).", "single points in four functionals, with PBE0's charges and bond orders, in the DFT code (25 atoms): 102 s on 8 vCPUs (AMD EPYC).", "PBE0 single points without and with spin–orbit coupling, in the DFT code, 2 runs (73 to 77 atoms): 72 to 78 s each on 32 vCPUs (AMD EPYC).", "PBE0 single points without and with spin–orbit coupling, in the DFT code (4 atoms): 3 s on 4 vCPUs (AMD EPYC).", "PBE0 single points without and with spin–orbit coupling, in the DFT code (52 atoms): 59 s on 16 vCPUs (AMD EPYC).", "PBE0 single points without and with spin–orbit coupling, in the DFT code (25 atoms): 17 s on 8 vCPUs (AMD EPYC).", "search for the saddle point, with the learned potential OrbMol-v2 (77 atoms): 6,418 s on 4 vCPUs (AMD EPYC).", "PBE0-D3(BJ) saddle search and vibrations, in the DFT code (77 atoms): 178 s on one H200."]}